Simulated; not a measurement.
{"formula": "Bi2MnS4", "space_group": "C2/m", "property": "refractive index and optical absorption", "method": {"name": "r²SCAN by independent particles, moved to HSE06's gap, without excitons, local fields, phonons or spin–orbit coupling", "program": "dft", "known_error": "We have no test on magnets, and in our tests on 54 other crystals with direct gaps over 1.2 eV, it missed the refractive index measured below the gap by 3% on average."}, "notes": ["In a magnet one shift for all transitions is crude, and those within an ion's own shell, which colour many such crystals, are missing. Its magnetic order, with its orbitals, has less symmetry than the given structure, and so adds to any difference between polarisations. Domains, or warmth, would average that part out. If p, d or f levels of Bi form a band edge, spin–orbit coupling mixes them, which can brighten a weak or forbidden transition, though not one that parity forbids, and can shrink the spread between polarisations.", "The onsets share the error of HSE06's gap. In our tests on 44 magnetic insulators of 3d metals, HSE06 missed the measured gap, mostly an edge of absorption, by 0.7 eV on average, and was usually too wide.", "The remaining notes are on the crystal's structure and ground state.", "Without spin–orbit coupling, the gap in r²SCAN of a compound of Pb, Bi or Po can be far wider than the real one, as it is in PbTe and Bi₂Te₃.", "With spin–orbit coupling a gap in r²SCAN is usually too narrow, so it needn't be nearer the real one than the gap without.", "r²SCAN can choose the wrong magnetic order, or give one to a crystal that really has none."], "caution": "Some of these results are doubtful; see the notes after them.", "structure": {"cell": {"a": 12.699, "b": 3.924, "c": 14.888, "beta": 115.04}, "sites": [["Bi", "4i", 0.2189, 0, 0.3694], ["Bi", "4i", 0.3507, 0, 0.1378], ["Mn", "2a", 0, 0, 0], ["Mn", "2c", 0, 0, 0.5], ["S", "4i", 0.0096, 0, 0.1699], ["S", "4i", 0.165, 0, 0.6754], ["S", "4i", 0.3436, 0, 0.9595], ["S", "4i", 0.3954, 0, 0.5493]], "relaxed_in": "r²SCAN", "starting_structure": "a calculated one from the Open Quantum Materials Database"}, "values": {"refractive_index_at_long_wavelengths": 3.1, "electronic_permittivity": 9.62, "refractive_index_at_589_nm": 3.58, "refractive_index_at_589_nm_by_polarisation": {"perpendicular to the ab plane": 3.44, "at 4° from a": 3.6, "at 4° from b": 3.7}, "birefringence_at_long_wavelengths": 0.22, "birefringence_at_589_nm": 0.259, "abbe_number": null, "onset_of_direct_absorption_at_1_per_μm_eV": 2.32, "onset_above_band_gap_eV": 0.41, "onset_of_direct_absorption_at_10_per_μm_eV": 2.58, "direct_absorption_at_589_nm_per_μm": 0, "efficiency_of_an_ideal_solar_cell_0.5_μm_thick_by_direct_absorption_percent": 13.6}, "ground_state": {"method": "r²SCAN", "program": "dft", "energy_above_hull_meV_per_atom": 4, "magnetic_order": "antiferromagnetic"}, "notes_on_the_results": {"notes": ["Every transition is moved up by 0.65 eV, which makes the least direct gap 2.16 eV, as in HSE06. The band gap in HSE06 is 1.90 eV, and without phonons nothing is absorbed between the two.", "The transition across r²SCAN's least direct gap is weak: its Kane energy 2|p|²/m is 0.14 eV, as a mean over polarisations. The first transition at that point whose mean Kane energy is 1 eV or more lies 1.17 eV higher.", "Some polarisation reaches 1 per μm at 2.26 eV, and at 2.39 eV all of them do, a spread of 0.13 eV. The first polarisation lies at 35° from a and the last at 23° from b, 78° apart.", "Up to 9 eV, the mean ε₂, smoothed by 0.1 eV, has a peak of 17 at 4.2 eV.", "The mean index rises by 0.5795 from 656 to 486 nm, for an Abbe number of 4.5, which doesn't count, since the crystal absorbs at or near those wavelengths.", "Sunlight (AM1.5G) offers 16.9 mA/cm² above the band gap of 1.90 eV, of which a film 500 nm thick on a mirror, with no reflection at its front, absorbs 9.3 by direct transitions. With only the radiative loss of a perfect absorber with that gap, a film's efficiency would be 13.6%.", "Spin–orbit coupling, which is left out, narrows the band gap by an estimated 0.51 eV, and may move the onsets by as much. The absorption at 589 nm could then be much stronger. A solar cell's efficiency could be far from this one.", "The remaining notes are on the crystal's structure and ground state.", "In its magnetic order, a distortion shifts atoms by up to 0.01 Å, which is averaged out in the structure that is given.", "The ground state's band edges weren't searched for again with spin–orbit coupling, so its gap with that may be too wide."]}, "run_times": {"this_property": ["HSE06 single point with band energies (28 atoms, 18 k-points, bands at 10 k-points, spin-polarised): 1.8 min on 32 vCPUs (AMD EPYC).", "r²SCAN single point with independent-particle optics, 2 runs (28 atoms, 72 k-points, spin-polarised): 69 s (1 k-point for the optics, 68 empty bands) and 62 min (143 empty bands, k·p interpolation between the k-points) on 16 vCPUs (AMD EPYC).", "Together these used 18 vCPU-hours."]}}